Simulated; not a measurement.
{"formula": "K3Cd2PtO6", "space_group": "C2/m", "property": "magnetic ground state among collinear orders", "method": {"name": "r²SCAN", "program": "dft", "known_error": "On oxides and halides that come out as metals without a U in our tests, it told rightly whether a magnet has a net moment or is an antiferromagnet in 25 of 44, and gave moments to 32 of 38 that have no magnetic order. Its competing phases and elements may have used any of our builds. Put on one zero, their energies agreed within 0.13 meV per atom in nine of ten, but about one magnetic run in fifty ended in another state."}, "notes": ["The moments are spins alone, and a site's is that within a sphere whose radius is about 0.4 of its atom's shortest bond.", "A label such as O1 counts that element's sites, in the structure's order.", "The values with spin–orbit coupling rest on a further run, with no atom moved and the spins started along c. All the others leave it out.", "Without a U, r²SCAN can turn an insulating oxide or halide with moments into a metal.", "The magnetic orders were compared without spin–orbit coupling, which is strong on Pt, and can change which is lowest.", "r²SCAN can give a metal moments that are too large, or that the real one lacks, and can choose the wrong order."], "caution": "Some of these results are doubtful; see the notes after them.", "values": {"magnetic_order": "ferromagnetic", "kind_of_order_is_decided_in_this_method": false, "net_moment_μB_per_formula_unit": 1.0, "magnetisation_T": 0.067, "site_moments_μB": {"Pt": 0.31, "O1": 0.09, "O2": 0.09}, "spin_polarisation_at_fermi_level_percent": -99, "whole_band_gap_of_the_insulating_spin_eV": 2.81, "with_spin_orbit": {"sizes_of_spin_moments_μB": {"Pt": 0.21}, "net_spin_moment_μB_per_formula_unit": 0.69}, "without_it_on_the_same_k_points": {"sizes_of_spin_moments_μB": {"Pt": 0.31}, "net_spin_moment_μB_per_formula_unit": 1.0}, "list_of_orders": [{"order": "parallel spins", "energy_meV_per_magnetic_atom": 0}, {"order": "spins opposed in all of the Pt–Pt pairs at 6.22 Å", "energy_meV_per_magnetic_atom": 2.8}, {"order": "no moments", "energy_meV_per_magnetic_atom": 61}]}, "structure": {"cell": {"a": 5.814, "b": 10.06, "c": 6.223, "beta": 108.2}, "sites": [["K", "2a", 0, 0, 0], ["K", "4g", 0, 0.3267, 0], ["Cd", "4h", 0, 0.166, 0.5], ["Pt", "2d", 0, 0.5, 0.5], ["O", "4i", 0.2716, 0, 0.687], ["O", "8j", 0.2082, 0.3538, 0.6841]], "relaxed_in": "r²SCAN", "starting_structure": "a calculated one from the Alexandria database"}, "ground_state": {"method": "r²SCAN", "program": "dft", "energy_above_hull_meV_per_atom": 0}, "notes_on_the_results": {"notes": ["By their coarse meshes of k-points, the list's energies can be several meV off.", "The polarisation is averaged over about 0.1 eV, and is negative since it favours the minority spin.", "The magnetic order is undecided, since the lowest states are too close to rank with confidence. One of them has opposed spins and no net moment, and the values are for another.", "This is the lowest state found from seven collinear starts. The list's distances and energies, per Pt, are from rougher runs with fewer k-points, on the structure relaxed from parallel spins. With the full k-points, and relaxed only where that promised a gain, the best other state lies 1.6 meV per Pt higher.", "The ground state's Fermi level lies about 0.3 eV below a gap of about 2.4 eV, with 1 hole between them for every 12 atoms. It is a half-metal, with its gap in the majority spin.", "Spin–orbit coupling takes the ground state's density of states at the Fermi level from 0.39 to 0.54 per eV per atom."]}}